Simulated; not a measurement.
{"series": "Interstitial O at the dislocations of Fe", "what_changes": "the dislocation", "about": "These values are gathered from the members' own records, and the series may have further members that aren't given here. A pair of members is compared in the methods that have both. The methods disagree on it if two put it in opposite orders, each by more than any stated margin, and it's otherwise too close to tell if one is within that margin. Signs are counted likewise. A percentage is null where the mean size is within the margin. Agreement between methods doesn't show that they're right.", "quantities": [{"quantity": "the binding energy at the best place found, in eV (positive for attraction)", "methods_and_checks": ["Plane-wave PAW DFT, on periodic arrays of dislocations 1 to 4 nm apart. PBEsol relaxed the structures, or RPBE those of Fe, Co and Ni, and the other methods are single points. This kind of calculation narrowly missed its check against measurements. r²SCAN gave 9 of 13 bindings within a factor of 1.5 (median error 18%), while H in Al, N in Fe, O in Ta and Ag in Al were 36 to 70% too weak. Differences between like cases had 13 of 16 signs right, but a median error of 53%, where 50% was allowed. That covers only the hosts Al, Fe, Ni, Cu, Ag, Ta and W."], "members": [{"member": "1/2⟨111⟩ edge dislocation", "note": "Its record lists doubts.", "RPBE": 1.07, "r²SCAN": 0.75}, {"member": "1/2⟨111⟩ screw dislocation", "note": "Its record lists doubts.", "RPBE": 0.61, "r²SCAN": 0.41}], "agreement": {"margin": 0.03, "r²SCAN against RPBE": {"on_each_member's_sign": {"agree": 2, "disagree": 0}, "on_each_pair's_order": {"agree": 1, "disagree": 0}, "mean_difference": -0.26, "mean_absolute_difference_as_percent_of_the_mean_size": 31.0, "mean_absolute_difference_in_changes_between_members_as_percent_of_their_mean_size": 26.1}}}]}